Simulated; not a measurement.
{"formula": "La5RuSn3", "space_group": "P6_3/mcm", "property": "relaxed structure and formation energy", "method": {"name": "r²SCAN", "program": "dft", "known_error": "On alloys and other crystals with few anions or none in our tests, it missed measured formation enthalpies by 0.05 eV per atom and volumes by 1.5% on average. Its competing phases and elements may have used any of our builds. Put on one zero, their energies agreed within 0.13 meV per atom in nine of ten, but about one magnetic run in fifty ended in another state."}, "notes": ["A learned potential took the relaxation's first steps, and DFT finished it. No distortion of lower symmetry was looked for, except any that an order of spins or orbitals brings, so the crystal may be unstable against one.", "The values with spin–orbit coupling rest on a further run, with no atom moved. All the others leave it out.", "The hull is built from a list of measured and predicted phases of these elements, in the same method. Most of those were relaxed by a learned potential and then loosely by DFT, which in a few left the potential's cell as it was.", "In our tests the cohesive energies of 22 transition metals missed by 0.4 eV per atom on average, and a compound carries its elements' errors in proportion.", "The states at the Fermi level are averaged over about 0.1 eV.", "A label such as La1 counts that element's sites, in the structure's order.", "The formation energy is relative to double hcp La, hcp Ru and grey Sn.", "Our list of phases has no other structure of this formula, so none was compared.", "r²SCAN puts grey tin, the reference for Sn, about 0.1 eV per atom too far below white tin, the metal (against the real difference in Mehl et al., arXiv:2010.07168). So a metal's formation energy can be about 0.1 eV too high for each Sn atom, as our fit to measured intermetallics also finds, with a wide scatter. That changes its energy above the hull only where elemental Sn is a competing phase."], "structure": {"cell": {"a": 9.65, "c": 7.084}, "sites": [["La", "4d", "1/3", "2/3", 0], ["La", "6g", 0.2331, 0, 0.25], ["Ru", "2b", 0, 0, 0], ["Sn", "6g", 0.5912, 0, 0.25]], "relaxed_in": "r²SCAN", "before_relaxation": {"source": "a guess, made by putting other elements into another crystal's structure, and relaxing or resizing it with learned potentials", "space_group": "P6_3/mcm", "cell": {"a": 9.779, "c": 6.792}, "sites": [["La", "4d", "1/3", "2/3", 0], ["La", "6g", 0.237, 0, 0.25], ["Ru", "2b", 0, 0, 0], ["Sn", "6g", 0.5929, 0, 0.25]]}}, "values": {"formation_energy_eV_per_atom": -0.723, "energy_above_hull_meV_per_atom": 67, "cohesive_energy_eV_per_atom": 4.69, "band_gap_eV": 0.0, "states_at_fermi_level_per_eV_per_atom": 0.74, "unenhanced_sommerfeld_coefficient_mJ_per_K2_per_mol_of_atoms": 1.73, "density_g_per_cm3": 6.7, "volume_Å3_per_atom": 31.74, "magnetic_order": "none", "formation_energy_with_spin_orbit_eV_per_atom": -0.726, "band_gap_with_spin_orbit_eV": 0.0, "states_at_fermi_level_with_spin_orbit_per_eV_per_atom": 0.72, "dimensions_of_bonding": 3, "is_polar": false, "nearest_neighbours_Å": {"La–Ru": 2.86, "La–Sn": 3.42}, "neighbours": {"La1": "6 Sn at 3.42 Å and 8 La (2 at 3.54 and 6 at 4.19 Å)", "La2": "2 Ru at 2.86 Å (76° apart), 5 Sn (2 at 3.43, 1 at 3.46 and 2 at 3.93 Å) and 10 La (2 at 3.90, 4 at 4.19 and 4 at 4.20 Å)", "Ru": "6 La at 2.86 Å [octahedron, angles 86 to 94°]", "Sn": "9 La (7 at 3.42 to 3.46 and 2 at 3.93 Å)"}, "shortest_distances_of_other_pairs_Å": {"Ru–Ru": 3.54, "Sn–Sn": 3.95}, "lowest_mixture_of_other_formulas": [{"formula": "La4Sn3", "space_group": "I-43d", "share_of_atoms": 0.622, "formation_energy_eV_per_atom": -0.931, "structure_is_by_analogy": true}, {"formula": "La3RuSn", "space_group": "Pnma", "share_of_atoms": 0.333, "formation_energy_eV_per_atom": -0.632, "structure_is_by_analogy": true}, {"formula": "Ru", "share_of_atoms": 0.044}], "energy_above_that_mixture_meV_per_atom": 67}, "notes_on_the_results": {"notes": ["The relaxed crystal is itself among the listed phases, one built by analogy with a form of La₅RuPb₃.", "No lower state came from starting with parallel spins. The first, coarse run had moments, which died in the relaxation."]}, "run_times": {"relaxation_and_ground_state": ["The learned potential PET-MAD, first guess at the structure, which DFT may not use (18 atoms): 15 s on 4 vCPUs (AMD EPYC).", "r²SCAN single point, 3 runs (18 atoms): from 24 s (80 k-points, light settings) to 59 s (36 k-points, spin-polarised) on 4 vCPUs (Intel Xeon), summing to 2.2 min.", "r²SCAN single point, 2 runs (18 atoms, 80 k-points, spin-polarised, light settings): 14 to 18 s each on 16 vCPUs (Intel Xeon).", "r²SCAN relaxation, 2 runs (18 atoms, 96 k-points, spin-polarised, 7 steps): 35 to 77 s each on 16 vCPUs.", "r²SCAN single point with band energies (18 atoms, 96 k-points, bands at 68 k-points): 27 s on 16 vCPUs (AMD EPYC).", "r²SCAN single point with density of states (18 atoms, 36 k-points, 288-point k-mesh for the density of states): 32 s on 16 vCPUs (Intel Xeon).", "r²SCAN+SOC single point with density of states (18 atoms, 36 k-points, 288-point k-mesh for the density of states): 54 s on 16 vCPUs (Intel Xeon).", "Together these used 78 vCPU-minutes."]}}